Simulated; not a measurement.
{"material": "amorphous SiO₂/largely crystalline HfO₂ with an oxide layer of Ti, at 3.6×10¹⁴ cations/cm²", "family": "thinner and thicker dipole layers between amorphous silica and largely crystalline hafnia", "design": {"dopant": "Ti", "codopant": null, "share": 50, "cations": 4}, "added_cations_1e14_per_cm2": {"Ti": 3.63}, "method": "Learned potentials made this structure. NEP89 quenched the two films, and PET-MAD relaxed them, and then, with every mass set to 25 u, melted the middle of the stack at 5000 K, held it at 3200 K for 4.5 ps, cooled it to 1400 K in 9 ps and then to 100 K, and relaxed it. r²SCAN at 500 eV (PAW, Γ point, dipole correction) then relaxed it for up to 12 steps, towards 0.12 eV/Å. Atoms tagged 0 stayed where the potentials put them, and those tagged 2 moved as one body. The undoped stacks' and crystalline oxides' values were calculated beforehand in the DFT code, with the same PAW files. A threshold shift is the vacuum step of a blank, which is the same stack with a layer of HfO₂, less this stack's. The blank's layer has as many cations as this one. What HSE06 adds to the blank is taken from a blank with eight. No cell was tested for whether bonds still join the silica to the hafnia.", "check_against_measurements": "At this dose the method failed its check. With La, Al and Y, mean shifts from the blank were 0.165 V off, where predicting no shift gives 0.166, though the three came out in the measured order. From the stack with no layer, which wasn't the check's zero, they were 0.05 V off. The measured values were interpolated or scaled from other doses, and the other elements and quantities are unchecked at this one. Measured with Ti alone, in other stacks: about +0.25 V for 1 nm of its oxide (Maeng et al., Applied Physics Letters 96, 082905, 2010).", "limits": "There is no silicon channel, gate metal or fixed charge, and the layer was put at the interface by hand. The potentials have no explicit long-range electrostatics. PET-MAD's energies favour large dipoles more than r²SCAN's do, so it probably exaggerates differences between layers. The slab's free faces can set its gap. The melt's height is fixed by an assumed volume for each oxide, which the added thickness mostly repeats.", "note": "This is one small glass. Its step scatters from glass to glass by 0.6 to 1.2 V, depending on the layer, so only the mean of many is a prediction. A state's shares are as the DFT code divides it among the atoms, and another division would give other shares.", "zero_of_the_shifts": "The blank only adds HfO₂ to HfO₂, which should shift nothing, yet its vacuum step lies 0.21 ± 0.05 V from that of the stack with no layer, for an unknown cause. So the zero of these shifts is unsure by about that much, and those from the blank were mostly more negative than the measured ones. This layer's mean shift is negative from the blank and positive from the stack with no layer, so the calculation doesn't show which way it moves a threshold.", "threshold_shift_of_all_cells_V": {"mean": -0.083, "standard_error": 0.065, "cells": 126, "mean_from_the_stack_with_no_layer": 0.122}, "r2SCAN": {"vacuum_step_hafnia_less_silica_eV": -1.685, "slab_gap_eV": 3.566, "highest_filled_state_shares": {"O": 0.94, "Si": 0.0, "Hf": 0.05, "Ti": 0.0}, "lowest_empty_state_shares": {"O": 0.19, "Si": 0.0, "Hf": 0.04, "Ti": 0.76}, "threshold_shift_V": -0.306, "largest_force_left_eV_per_angstrom": 0.098, "dopants": {"Ti": {"effective_coordination_number": 4.33, "oxygen_bond_angstrom": 1.865, "share_of_its_oxygens_on_Si": 0.27, "share_of_its_oxygens_on_Hf": 0.67}}, "Si_O_Si_bridges": 43, "oxygens_on_one_Si": 10, "O_O_bonds": 0}, "structure_from_the_learned_potentials": {"cell_angstrom": [10.5, 10.5, 28.0], "elements": "O O O Si O O O Si Si Si O O O O Si O O O O O O O O O O Si Si O O O Si Si O Si O O Si O O O Si Si Si O Si O O Si O O O O O O O O Si O Si O O Si Si O Si O Si Si O Si O O O Hf O O Hf O O Hf O O O Hf O O Hf Hf Hf O O Hf Hf O O O Hf Hf O O O O O O O Hf O Hf Hf Hf O O O O O O O Hf O O Hf O O Hf O Hf O O O Hf Hf O Hf O O O O O O O O Hf Hf O Ti O O O Ti O O Ti Ti O O O", "tags": "100111011010110110000010100110101110001000001010011100100010110000110111221221111112122221112211212222122111121212221111221121111111212112222121111111111111", "positions_angstrom": [[9.356, 1.019, 13.345], [8.244, 7.063, 5.278], [1.873, 1.411, 7.098], [3.499, 5.368, 11.14], [5.082, 5.901, 14.408], [2.541, 6.309, 10.239], [1.326, 9.439, 7.367], [6.701, 6.114, 10.962], [10.151, 2.778, 9.758], [7.905, 9.722, 8.574], [5.817, 2.987, 10.316], [9.821, 8.393, 6.557], [6.864, 9.931, 9.769], [2.484, 4.906, 12.406], [4.308, 3.884, 6.487], [1.553, 2.845, 13.475], [3.508, 3.919, 10.48], [9.495, 9.501, 8.904], [7.973, 9.884, 5.363], [5.726, 4.216, 5.764], [7.394, 2.097, 5.631], [3.8, 10.243, 7.592], [10.334, 4.421, 12.363], [7.485, 3.846, 7.68], [7.214, 5.658, 9.475], [7.238, 3.66, 6.067], [0.405, 1.994, 6.847], [1.041, 3.092, 10.612], [7.696, 5.599, 12.102], [1.698, 5.361, 7.834], [7.093, 9.235, 11.22], [2.68, 9.256, 8.214], [5.884, 3.706, 12.969], [1.011, 8.107, 13.493], [9.427, 1.646, 10.653], [7.784, 0.582, 7.693], [1.443, 4.853, 6.303], [3.001, 4.612, 5.792], [3.591, 9.585, 11.967], [8.394, 4.509, 5.289], [8.338, 4.94, 8.538], [3.43, 1.327, 7.487], [1.965, 6.646, 8.773], [0.536, 7.417, 8.83], [4.718, 10.398, 12.756], [4.382, 4.26, 8.091], [9.365, 4.184, 9.552], [0.031, 8.687, 7.959], [7.431, 8.528, 7.535], [2.252, 9.708, 9.76], [2.382, 7.416, 14.072], [8.546, 9.817, 11.644], [0.649, 3.451, 6.21], [0.347, 5.81, 5.5], [4.727, 1.442, 12.257], [4.195, 2.248, 6.4], [9.213, 5.822, 5.815], [9.158, 5.789, 7.442], [5.914, 2.505, 11.901], [9.852, 1.128, 5.967], [1.263, 8.465, 11.93], [1.263, 3.763, 12.098], [8.248, 0.815, 6.139], [3.086, 7.684, 8.154], [8.273, 8.459, 6.12], [10.147, 2.132, 8.242], [2.094, 9.753, 11.39], [4.483, 3.27, 9.408], [3.798, 1.894, 8.959], [8.685, 0.916, 11.868], [1.413, 0.49, 12.193], [6.957, 7.695, 10.942], [9.139, 1.053, 20.446], [5.215, 9.889, 21.146], [1.302, 3.652, 16.831], [3.941, 2.747, 22.344], [5.414, 6.21, 20.834], [5.404, 9.543, 19.087], [9.642, 7.795, 19.887], [2.188, 3.976, 18.726], [10.068, 7.731, 16.994], [0.868, 2.51, 19.012], [0.191, 10.315, 18.343], [2.835, 7.772, 22.09], [10.11, 7.332, 13.504], [1.047, 4.423, 20.651], [5.308, 2.676, 20.804], [7.768, 1.01, 21.982], [0.377, 6.419, 20.634], [3.91, 3.238, 15.273], [6.498, 2.434, 18.478], [10.404, 1.813, 17.292], [2.594, 4.426, 21.953], [3.396, 9.727, 22.539], [8.844, 3.917, 20.106], [7.282, 6.913, 19.78], [10.476, 2.621, 20.911], [5.083, 2.621, 16.773], [6.014, 8.158, 21.636], [6.863, 5.997, 22.331], [3.801, 4.33, 20.308], [6.329, 4.395, 20.427], [9.233, 3.629, 17.493], [8.729, 9.531, 21.944], [1.14, 8.367, 21.181], [10.221, 5.418, 16.955], [8.336, 5.93, 17.562], [0.945, 9.239, 16.822], [7.505, 4.24, 18.371], [7.99, 7.631, 21.505], [2.462, 8.47, 17.7], [9.137, 2.68, 22.463], [3.695, 2.906, 18.107], [1.464, 2.756, 22.516], [1.565, 6.181, 22.395], [1.119, 0.764, 20.975], [6.079, 9.648, 12.362], [8.318, 7.878, 18.181], [7.369, 10.249, 14.822], [4.973, 6.305, 18.755], [10.226, 9.86, 20.382], [3.868, 7.8, 20.432], [8.242, 9.609, 19.287], [9.225, 5.605, 13.403], [6.152, 0.067, 22.722], [4.327, 8.046, 18.288], [6.765, 2.465, 15.172], [2.913, 5.735, 16.121], [4.595, 10.197, 14.356], [6.952, 0.316, 18.381], [2.162, 4.162, 15.106], [6.14, 4.348, 16.75], [7.901, 4.323, 21.829], [4.726, 8.146, 16.195], [6.432, 0.948, 20.417], [0.936, 5.74, 18.59], [7.878, 5.045, 14.768], [6.662, 2.762, 22.312], [9.293, 6.056, 21.841], [3.818, 0.95, 20.468], [4.02, 6.038, 22.353], [0.741, 0.967, 14.064], [2.694, 1.146, 22.114], [0.232, 5.203, 15.048], [6.235, 4.417, 14.666], [1.268, 0.723, 16.142], [8.483, 0.985, 17.03], [7.291, 1.685, 12.066], [8.168, 1.374, 15.144], [5.496, 0.574, 16.826], [0.819, 9.39, 14.545], [3.81, 6.91, 15.124], [5.858, 9.719, 15.655], [9.936, 2.143, 15.305], [5.049, 5.896, 11.214], [7.027, 8.955, 17.109]]}, "structure_after_r2SCAN": {"cell_angstrom": [10.5, 10.5, 28.0], "elements": "O O O Si O O O Si Si Si O O O O Si O O O O O O O O O O Si Si O O O Si Si O Si O O Si O O O Si Si Si O Si O O Si O O O O O O O O Si O Si O O Si Si O Si O Si Si O Si O O O Hf O O Hf O O Hf O O O Hf O O Hf Hf Hf O O Hf Hf O O O Hf Hf O O O O O O O Hf O Hf Hf Hf O O O O O O O Hf O O Hf O O Hf O Hf O O O Hf Hf O Hf O O O O O O O O Hf Hf O Ti O O O Ti O O Ti Ti O O O", "tags": "100111011010110110000010100110101110001000001010011100100010110000110111221221111112122221112211212222122111121212221111221121111111212112222121111111111111", "positions_angstrom": [[9.33, 1.079, 13.277], [8.244, 7.063, 5.278], [1.873, 1.411, 7.098], [3.523, 5.387, 11.122], [5.029, 6.063, 14.213], [2.518, 6.293, 10.24], [1.326, 9.439, 7.367], [6.701, 6.119, 10.909], [10.141, 2.796, 9.734], [7.905, 9.722, 8.574], [5.849, 3.021, 10.252], [9.821, 8.393, 6.557], [6.831, 9.888, 9.747], [2.516, 4.937, 12.401], [4.308, 3.884, 6.487], [1.454, 2.938, 13.391], [3.531, 3.921, 10.49], [9.495, 9.501, 8.904], [7.973, 9.884, 5.363], [5.726, 4.216, 5.764], [7.394, 2.097, 5.631], [3.8, 10.243, 7.592], [10.381, 4.607, 12.203], [7.485, 3.846, 7.68], [7.214, 5.724, 9.412], [7.238, 3.66, 6.067], [0.405, 1.994, 6.847], [1.05, 3.109, 10.552], [7.649, 5.464, 12.013], [1.698, 5.361, 7.834], [7.072, 9.238, 11.213], [2.68, 9.256, 8.214], [5.747, 3.765, 12.886], [0.873, 8.195, 13.367], [9.395, 1.687, 10.632], [7.784, 0.582, 7.693], [1.443, 4.853, 6.303], [3.001, 4.612, 5.792], [3.54, 9.569, 11.868], [8.394, 4.509, 5.289], [8.338, 4.94, 8.538], [3.43, 1.327, 7.487], [1.965, 6.646, 8.773], [0.536, 7.417, 8.83], [4.644, 10.436, 12.629], [4.382, 4.26, 8.091], [9.357, 4.199, 9.553], [0.031, 8.687, 7.959], [7.431, 8.528, 7.535], [2.213, 9.778, 9.71], [2.227, 7.446, 13.909], [8.498, 9.874, 11.628], [0.649, 3.451, 6.21], [0.347, 5.81, 5.5], [4.683, 1.464, 12.102], [4.195, 2.248, 6.4], [9.213, 5.822, 5.815], [9.158, 5.789, 7.442], [5.865, 2.557, 11.842], [9.852, 1.128, 5.967], [1.134, 8.577, 11.817], [1.261, 3.836, 12.007], [8.248, 0.815, 6.139], [3.086, 7.684, 8.154], [8.273, 8.459, 6.12], [10.147, 2.132, 8.242], [2.044, 9.824, 11.325], [4.485, 3.271, 9.392], [3.798, 1.894, 8.959], [8.627, 0.97, 11.829], [1.431, 0.582, 12.142], [7.051, 7.679, 11.039], [8.974, 1.201, 20.246], [5.051, 10.037, 20.946], [1.191, 3.836, 16.644], [3.777, 2.895, 22.144], [5.25, 6.358, 20.634], [5.248, 9.677, 18.885], [9.495, 7.943, 19.678], [2.045, 4.126, 18.526], [9.916, 7.856, 16.812], [0.737, 2.652, 18.827], [0.019, 10.426, 18.167], [2.67, 7.92, 21.89], [9.935, 7.476, 13.353], [0.882, 4.571, 20.451], [5.144, 2.825, 20.604], [7.604, 1.158, 21.782], [0.213, 6.567, 20.434], [3.761, 3.335, 15.108], [6.37, 2.583, 18.278], [10.277, 1.947, 17.13], [2.43, 4.574, 21.753], [3.231, 9.875, 22.339], [8.689, 4.063, 19.917], [7.141, 7.035, 19.59], [10.312, 2.769, 20.711], [4.938, 2.765, 16.595], [5.85, 8.306, 21.436], [6.699, 6.145, 22.131], [3.636, 4.478, 20.108], [6.165, 4.543, 20.227], [9.081, 3.764, 17.325], [8.564, 9.679, 21.744], [0.976, 8.515, 20.981], [10.058, 5.543, 16.772], [8.181, 6.07, 17.394], [0.8, 9.35, 16.659], [7.356, 4.392, 18.19], [7.825, 7.779, 21.305], [2.299, 8.572, 17.533], [8.973, 2.828, 22.263], [3.567, 3.049, 17.938], [1.299, 2.904, 22.316], [1.401, 6.329, 22.195], [0.954, 0.912, 20.775], [6.01, 9.659, 12.306], [8.179, 8.012, 17.992], [7.251, 10.415, 14.652], [4.848, 6.445, 18.557], [10.062, 10.008, 20.182], [3.704, 7.948, 20.232], [8.044, 9.722, 19.138], [9.192, 5.69, 13.276], [5.988, 0.215, 22.522], [4.177, 8.175, 18.101], [6.698, 2.631, 15.049], [2.903, 5.883, 15.966], [4.448, 10.302, 14.225], [6.807, 0.457, 18.203], [2.086, 4.358, 14.924], [5.991, 4.509, 16.54], [7.736, 4.471, 21.629], [4.603, 8.288, 16.034], [6.267, 1.096, 20.217], [0.764, 5.885, 18.397], [7.849, 5.192, 14.683], [6.498, 2.91, 22.112], [9.129, 6.204, 21.641], [3.654, 1.098, 20.268], [3.855, 6.186, 22.153], [0.702, 1.07, 13.976], [2.53, 1.294, 21.914], [0.147, 5.368, 14.882], [6.195, 4.587, 14.532], [1.166, 0.844, 16.022], [8.365, 1.111, 16.875], [7.253, 1.763, 12.069], [8.078, 1.52, 15.001], [5.359, 0.724, 16.642], [0.727, 9.467, 14.434], [3.739, 7.06, 14.931], [5.753, 9.863, 15.494], [9.842, 2.304, 15.17], [5.048, 5.96, 11.134], [6.91, 9.111, 16.915]]}, "run_times": ["melt and quench of 2 cells with the learned potential PET-MAD, 64 runs (156 atoms): 2,020 to 5,730 s each on 4 vCPUs (AMD EPYC, Intel Xeon).", "r²SCAN relaxation, 128 runs (156 atoms): 102 to 724 s each on 16 vCPUs (AMD EPYC, Intel Xeon).", "HSE06 single point, 4 runs (156 atoms): 364 to 575 s each on 16 vCPUs (AMD EPYC)."]}